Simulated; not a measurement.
{"formula": "CoMnFeO4", "space_group": "P4_122", "property": "a calculation that gave no result", "of": {"calculation": "magnetocrystalline anisotropy", "settings": {"functional": "r2SCAN", "self-consistent": false}}, "method": {"name": "magnetocrystalline anisotropy, for the crystal as relaxed in r²SCAN+U (U = 2.3 eV on Co, 1.7 eV on Mn and 2.5 eV on Fe)", "program": "dft"}, "notes": ["The remaining notes are on the crystal's structure and ground state.", "In our tests on oxides, the gap in r²SCAN with a U missed measured ones by 0.5 eV on average, and was about as often too wide as too narrow.", "r²SCAN+U can choose the wrong magnetic order, or give one to a crystal that really has none."], "caution": "The crystal's structure or ground state is in some doubt; see the notes after the results.", "structure": {"cell": {"a": 5.856, "c": 8.82}, "sites": [["Co", "4c", 0.2462, 0.2462, 0.375], ["Mn", "4a", 0, 0.2524, 0], ["Fe", "4b", 0.5, 0.2493, 0], ["O", "8d", 0.0285, 0.2443, 0.7516], ["O", "8d", 0.2453, 0.4825, 0.9873]], "relaxed_in": "r²SCAN+U (U = 2.3 eV on Co, 1.7 eV on Mn and 2.5 eV on Fe)", "starting_structure": "a calculated one from the Open Quantum Materials Database"}, "ground_state": {"method": "r²SCAN+U", "program": "dft", "energy_above_hull_meV_per_atom": 23, "magnetic_order": "ferrimagnetic", "kind_of_order_is_decided_in_this_method": false}, "notes_on_the_results": {"notes": ["The anisotropy is not settled, since the spins' response to spin–orbit coupling comes out unstable. An unstable response may be the method's fault, or the calculated collinear order may be no minimum.", "The remaining notes are on the crystal's structure and ground state.", "The magnetic order is undecided, since the lowest states are too close to rank with confidence.", "In rougher runs, whose k-points may differ, another magnetic order lies only 0.9 meV per Co or Mn or Fe atom above the one that is given, and has a gap in r²SCAN+U that is about 0.4 eV wider."]}, "run_times": {"this_calculation": ["r²SCAN single point with force-theorem magnetic anisotropy, stopped by an error, 3 runs (28 atoms, 75 k-points, spin-polarised): 97 s to 2.9 min each on 16 vCPUs (AMD EPYC), summing to 6.6 min."]}}